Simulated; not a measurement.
{"formula": "Er2Ti3Si4", "space_group": "P4_12_12", "property": "Bader charges", "method": {"name": "r²SCAN, with Bader's analysis of the density", "program": "our DFT code", "known_error": "In our tests on ten compounds of lanthanides with 4f in the core, our DFT code's charge on the lanthanide was 0.03 to 0.08 e higher than VASP's, and no other element's differed by more."}, "notes": ["Sites are numbered by element in the order of the structure's list, and are given only where an element's atoms differ by 0.05 e or more.", "A Bader charge is not an oxidation state: in a salt it's usually smaller, and in an alloy it also counts how the atoms share the space.", "Our own script averages the atoms' charges, and gives any maximum of the density on a bond between two like atoms of a non-metal or metalloid to those atoms.", "Electrons between the atoms, as in an electride, count as an atom's unless the density has a maximum there.", "The remaining notes are on the crystal's structure and ground state.", "Er is calculated as trivalent, with its 4f electrons held in the core, so their moment and levels are left out. Its PAW file is pslibrary's, regenerated with an added f projector that was set by agreement with VASP."], "caution": "The crystal's structure or ground state is in some doubt; see the notes after the results.", "structure": {"cell": {"a": 7.01, "c": 12.856}, "sites": [["Er", "8b", 0.0005, 0.3408, 0.0337], ["Ti", "4a", 0.672, 0.672, 0], ["Ti", "8b", -0.0077, 0.8478, 0.1243], ["Si", "8b", 0.0473, 0.7087, 0.9358], ["Si", "8b", 0.1311, 0.2044, 0.8171]], "relaxed_in": "r²SCAN", "starting_structure": "a measured one from the Crystallography Open Database"}, "values": {"mean_charges_e": {"Er": 1.46, "Ti": 1.21, "Si": -1.63}, "charges_of_unlike_sites_e": {"Ti1": 1.17, "Ti2": 1.23}, "mean_basin_volumes_Å3": {"Er": 15.6, "Ti": 11.5, "Si": 23.1}}, "ground_state": {"method": "r²SCAN", "program": "our DFT code", "energy_above_hull_meV_per_atom": 0, "magnetic_order_without_4f_moments": "ferromagnetic"}, "notes_on_the_results": {"notes": ["The remaining notes are on the crystal's structure and ground state.", "DFT often gives a metal weak moments, outside its 4f shells, that the real one lacks, so this one's may not be real. In the real crystal, ordered 4f spins can induce such weak moments, and set their order."]}, "run_times": {"this_property": ["Our DFT code, r²SCAN single point with Bader charges (36 atoms, 144 k-points, spin-polarised): 3.9 min on 16 vCPUs (Intel Xeon)."]}}